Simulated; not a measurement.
{"formula": "Cu2HfSeS2", "space_group": "C2/m", "property": "Bader charges", "method": {"name": "r²SCAN, with Bader's analysis of the density", "program": "our DFT code", "known_error": "In our tests on over 100 crystals, our DFT code's and VASP's mean charges of an element differed by 0.01 e in the median, and by about 0.3 e at most, in perchlorates, where our DFT code's match a calculation with all the electrons."}, "notes": ["Sites are numbered by element in the order of the structure's list, and are given only where an element's atoms differ by 0.05 e or more.", "A Bader charge is not an oxidation state: in a salt it's usually smaller, and in an alloy it also counts how the atoms share the space.", "Our own script averages the atoms' charges, and gives any maximum of the density on a bond between two like atoms of a non-metal or metalloid to those atoms.", "The values leave out spin–orbit coupling.", "The remaining notes are on the crystal's structure and ground state.", "r²SCAN puts Cu's and Ag's filled d levels too high, so such a compound's gap is typically 0.6 to 1.1 eV too narrow, and can close."], "values": {"mean_charges_e": {"Cu": 0.42, "Hf": 2.09, "Se": -0.9, "S": -1.02}, "charges_of_unlike_sites_e": {"S1": -1.13, "S2": -0.9}, "mean_basin_volumes_Å3": {"Cu": 13.6, "Hf": 12.6, "Se": 29.2, "S": 23.7}}, "structure": {"cell": {"a": 18.673, "b": 3.763, "c": 6.684, "beta": 97.37}, "sites": [["Cu", "4i", 0.0465, 0, 0.1638], ["Cu", "4i", 0.297, 0, 0.5253], ["Hf", "4i", 0.3467, 0, 0.9536], ["Se", "4i", 0.0851, 0, 0.8224], ["S", "4i", 0.2439, 0, 0.211], ["S", "4i", 0.4124, 0, 0.663]], "relaxed_in": "r²SCAN", "starting_structure": "a calculated one from the Open Quantum Materials Database"}, "ground_state": {"method": "r²SCAN", "program": "our DFT code", "energy_above_hull_meV_per_atom": 24, "magnetic_order": "none"}, "run_times": {"this_property": ["Our DFT code, r²SCAN single point with Bader charges (12 atoms, 200 k-points): 75 s on 4 vCPUs (Intel Xeon)."]}}